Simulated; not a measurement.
{"formula": "CsPb(BF4)Cl2", "space_group": "P-4m2", "property": "refractive index and optical absorption", "method": {"name": "r²SCAN by independent particles, moved to HSE06's gap, without excitons, local fields, phonons or spin–orbit coupling", "program": "dft", "known_error": "In our tests on 54 crystals with direct gaps over 1.2 eV, it missed the refractive index measured below the gap by 3% on average, while Abbe numbers were about a quarter too high, and absorption near the edge was often only half the measured."}, "notes": ["Local fields, which are strong in a molecule or a molecular ion, would lower the index most along its bonds, and can halve the birefringence. If p, d or f levels of Pb form a band edge, spin–orbit coupling mixes them, which can shrink the spread between polarisations.", "The onsets share the error of HSE06's gap. In our tests on ten halides of Tl or Pb, HSE06 without spin–orbit coupling missed the measured gap by 0.3 eV on average, either way.", "In our tests on five halides of Tl or Pb, HSE06's gap with the coupling was 0.4 to 1.0 eV narrower than the measured one.", "The remaining notes are on the crystal's structure and ground state.", "Without spin–orbit coupling, the gap in r²SCAN of a halide of Tl or Pb is typically about 10% too narrow.", "With spin–orbit coupling a gap in r²SCAN is usually too narrow, so it needn't be nearer the real one than the gap without."], "caution": "Some of these results are doubtful; see the notes after them.", "values": {"refractive_index_at_long_wavelengths": 1.7, "electronic_permittivity": 2.88, "refractive_index_at_589_nm": 1.74, "refractive_index_at_589_nm_by_polarisation": {"across c": 1.79, "along c": 1.62}, "birefringence_at_long_wavelengths": 0.149, "birefringence_at_589_nm": 0.179, "abbe_number": 24, "onset_of_direct_absorption_at_1_per_μm_eV": 4.61, "onset_above_band_gap_eV": 0.16, "onset_of_direct_absorption_at_10_per_μm_eV": 4.62, "direct_absorption_at_589_nm_per_μm": 0, "efficiency_of_an_ideal_solar_cell_0.5_μm_thick_by_direct_absorption_percent": 0.0}, "structure": {"cell": {"a": 5.456, "c": 6.699}, "sites": [["Cs", "1a", 0, 0, 0], ["Pb", "1c", 0.5, 0.5, 0.5], ["B", "1b", 0.5, 0.5, 0], ["Cl", "2g", 0, 0.5, 0.3729], ["F", "4k", 0.2909, 0.5, 0.878]], "relaxed_in": "r²SCAN", "starting_structure": "a calculated one from the Alexandria database"}, "ground_state": {"method": "r²SCAN", "program": "dft", "energy_above_hull_meV_per_atom": 21, "magnetic_order": "none"}, "notes_on_the_results": {"notes": ["Every transition is moved up by 0.45 eV, which makes the least direct gap 4.61 eV, as in HSE06. The band gap in HSE06 is 4.45 eV, and without phonons nothing is absorbed between the two.", "The transition across r²SCAN's least direct gap, at A, is allowed: its Kane energy 2|p|²/m is 6.72 eV, as a mean over polarisations (10 across c and 0.00 along c). That is summed over the 2 transitions within about 0.03 eV of the lowest.", "Some polarisation reaches 1 per μm at 4.61 eV, and at 5.08 eV all of them do, a spread of 0.46 eV. By axis, it is first reached at 4.61 eV across c and 5.08 eV along c.", "Up to 12 eV, the mean ε₂, smoothed by 0.1 eV, has 6 peaks, of which the lowest in energy and the most prominent are 3.7 at 5.8 eV, 2.4 at 6.3 eV, 2.2 at 7.7 eV and 2.3 at 9.0 eV.", "Spin–orbit coupling, which is left out, narrows the least direct gap by 1.08 eV, and may move the onsets by as much."]}, "run_times": {"this_property": ["HSE06 single point with band energies (9 atoms, 32 k-points, bands at 1 k-point): 19 s on 16 vCPUs (Intel Xeon).", "r²SCAN single point with independent-particle optics (9 atoms, 5×5×5 k-mesh, 72 bands, k·p interpolation between the k-points): 27 s on 4 vCPUs (Intel Xeon).", "r²SCAN single point with independent-particle optics (9 atoms, 5×5×5 k-mesh, 1 k-point for the optics, 20 empty bands): 13 s on 4 vCPUs (Intel Xeon).", "Together these used 7.7 vCPU-minutes."]}}